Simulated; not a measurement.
{"formula": "LaYCoCu", "space_group": "Amm2", "property": "plasma frequency and Fermi velocity", "method": {"name": "r²SCAN", "program": "The DFT code and BoltzTraP2 26.3.1", "known_error": "In our tests on 28 metals, its plasma frequencies missed the measured ones by 13% in the median and were mostly too high, most of all in the magnets Fe and FeSn, at 1.7 and 2.6 times the measured."}, "notes": ["BoltzTraP2 interpolated the bands from 396 irreducible k-points. The sums over the Fermi surface are at 300 K, without spin–orbit coupling. The plasma frequency is Drude's, unscreened. All electrons are taken to have one mean free path λ, which isn't calculated. Correlations that make electrons heavier are left out.", "These are the figures of the magnetic order that is given, and can change much with that order.", "The remaining notes are on the crystal's structure and ground state.", "r²SCAN puts the magnetic metals Cr, Fe and Co too low in energy beside many of their compounds, so one that has been made can seem unstable, most of all where that element is among its competing phases.", "r²SCAN can give a metal moments that are too large, or that the real one lacks, and can choose the wrong order."], "structure": {"cell": {"a": 4.461, "b": 3.806, "c": 10.642}, "sites": [["La", "2a", 0, 0, 0], ["Y", "2b", 0.5, 0, 0.2762], ["Co", "2b", 0.5, 0, 0.5752], ["Cu", "2a", 0, 0, 0.7101]], "relaxed_in": "r²SCAN", "starting_structure": "a calculated one from the Alexandria database"}, "values": {"plasma_frequency_eV": 3.36, "rms_fermi_velocity_1e5_m_per_s": 4.09, "resistivity_times_mean_free_path_1e-16_ohm_m2": 18.9, "lowest_plasma_frequency_eV": 2.45, "highest_plasma_frequency_eV": 3.94, "resistivity_times_mean_free_path_along_best_axis_1e-16_ohm_m2": 13.8, "resistivity_times_mean_free_path_along_worst_axis_1e-16_ohm_m2": 32.2, "spin_polarisation_of_current_percent": 33}, "ground_state": {"method": "r²SCAN", "program": "dft", "energy_above_hull_meV_per_atom": 100, "magnetic_order": "ferromagnetic"}, "notes_on_the_results": {"notes": ["The plasma frequency is 3.94 eV along a, 3.51 along b and 2.45 along c, with a root mean square of 3.36.", "The resistivity times λ is 13.8 × 10⁻¹⁶ Ω m² along a, 18.1 along b and 32.2 along c, with a harmonic mean of 18.9.", "The mean plasma frequency is 2.74 eV for the majority spin and 1.94 eV for the minority spin, which add in squares. In these sums the two spins have 0.33 and 0.25 states per eV and atom, with root-mean-square velocities of 4.41 and 3.62 × 10⁵ m/s. With one relaxation time, the current's spin polarisation is 33%, in favour of the majority spin."]}, "run_times": {"this_property": ["r²SCAN single point with band energies, 3 runs (4 atoms, 2,560 k-points, spin-polarised): from 36 s (bands at 150 k-points) to 42 s (bands at 320 k-points) on 16 vCPUs (AMD EPYC), summing to 1.9 min.", "BoltzTraP2, band interpolation and Boltzmann transport, 2 runs (4 atoms, 8 bands): 7 s (150 irreducible k-points) and 7 s (396 irreducible k-points) on 4 vCPUs (AMD EPYC).", "Together these used 32 vCPU-minutes."]}}